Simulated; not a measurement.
{"formula": "Li12PuN6", "space_group": "R-3", "property": "refractive index and optical absorption", "method": {"name": "r²SCAN by independent particles, moved to HSE06's gap, without excitons, local fields, phonons or spin–orbit coupling", "program": "dft", "known_error": "In our test on PbTe, whose gap spin–orbit coupling nearly closes, this method falsely made it a solar cell of 28% efficiency."}, "notes": ["Spin–orbit coupling, which is left out, splits a partly filled f shell, and may change the gap and this spectrum markedly.", "The onsets share the error of HSE06's gap. We have no test on such magnets, and in our tests on four magnetic dioxides of actinides HSE06 missed the measured gap by 0.3 eV on average.", "The remaining notes are on the crystal's structure and ground state.", "A partly filled 5f shell has several states in r²SCAN, and a calculation can end in one that is up to 0.1 eV per atom above the lowest, with another gap and another ranking of the magnetic orders.", "r²SCAN puts the filled 5f levels of plutonium too high and the empty ones too low, so the real gap may be much wider than r²SCAN's.", "The ground state's two gaps alone don't show whether spin–orbit coupling has inverted the bands.", "With spin–orbit coupling a gap in r²SCAN is usually too narrow, unless the bands are inverted, so it needn't be nearer the real one than the gap without.", "r²SCAN can choose the wrong magnetic order, or give one to a crystal that really has none."], "caution": "Some of these results are doubtful; see the notes after them.", "values": {"refractive_index_at_long_wavelengths": 2.31, "electronic_permittivity": 5.32, "refractive_index_at_589_nm": 2.5, "refractive_index_at_589_nm_by_polarisation": {"across c": 2.56, "along c": 2.4}, "birefringence_at_long_wavelengths": 0.097, "birefringence_at_589_nm": 0.16, "abbe_number": null, "onset_of_direct_absorption_at_1_per_μm_eV": 2.19, "onset_above_band_gap_eV": 0.03, "onset_of_direct_absorption_at_10_per_μm_eV": 3.2, "direct_absorption_at_589_nm_per_μm": 0, "efficiency_of_an_ideal_solar_cell_0.5_μm_thick_by_direct_absorption_percent": 9.7}, "structure": {"cell": {"a": 11.112, "c": 5.559}, "sites": [["Li", "18f", 0.0346, 0.1776, 0.3903], ["Li", "18f", 0.0447, 0.5785, 0.6563], ["Pu", "3a", 0, 0, 0], ["N", "18f", 0.0333, 0.1762, 0.7671]], "relaxed_in": "r²SCAN", "starting_structure": "a guess, made by putting other elements into another crystal's structure, and relaxing or resizing it with learned potentials"}, "ground_state": {"method": "r²SCAN", "program": "dft", "energy_above_hull_meV_per_atom": 0, "magnetic_order": "antiferromagnetic"}, "notes_on_the_results": {"notes": ["Spin–orbit coupling takes much of r²SCAN's gap, so this spectrum, which lacks it, may be far from the real one.", "Every transition is moved up by 1.27 eV, which makes the least direct gap 2.19 eV, as in HSE06. The band gap in HSE06 is 2.16 eV, and without phonons nothing is absorbed between the two.", "The transition across r²SCAN's least direct gap is forbidden or nearly so: its Kane energy 2|p|²/m is under 0.01 eV. The first transition at that point whose mean Kane energy is 1 eV or more lies 2.79 eV higher.", "The polarisations' onsets lie close together: their spread, from where one reaches 1 per μm to where all do, is 0.04 eV.", "Up to 9 eV, the mean ε₂, smoothed by 0.1 eV, has peaks of 4.1 at 3.4 eV and 9.2 at 5.0 eV.", "The mean index rises by 0.1563 from 656 to 486 nm, for an Abbe number of 9.6, which doesn't count, since the crystal absorbs at or near those wavelengths.", "Sunlight (AM1.5G) offers 11.4 mA/cm² above the band gap of 2.16 eV, of which a film 500 nm thick on a mirror, with no reflection at its front, absorbs 5.7. With only the radiative loss of a perfect absorber with that gap, a film's efficiency would be 9.7%. That is as uncertain as the absorption near the edge.", "The shift exceeds the gap that it corrects, so the strength of the absorption near the edge is uncertain. Where that absorption is strong, the index is uncertain too, even at long wavelengths. In a magnet one shift for all transitions is crude, and those within an ion's own shell, which colour many such crystals, are missing. With Pu, spin–orbit coupling could lower the edge by anything from almost nothing to about 1.2 eV, and no value from this spectrum is corrected for that. If p, d or f levels of Pu form a band edge, spin–orbit coupling mixes them, which can brighten a weak or forbidden transition, though not one that parity forbids. r²SCAN misplaces the f levels of Pu, so the transitions from or to them are unreliable.", "The remaining notes are on the crystal's structure and ground state.", "The ground state's moments on plutonium are the spins alone, without the orbital moments that spin–orbit coupling brings. The real moments on plutonium, and their order, may be quite different, or they may vanish."]}, "run_times": {"this_property": ["HSE06 single point with band energies (38 atoms, 3×3×3 k-mesh, bands at 4 k-points, spin-polarised): 4.3 min on 16 vCPUs (AMD EPYC).", "PBEsol+U single point, 2 runs (38 atoms, 2×2×2 k-mesh, spin-polarised): 13 to 29 s each on 4 vCPUs (Intel Xeon).", "PBEsol+U search for the lowest filling of the orbitals (38 atoms, 2×2×2 k-mesh, spin-polarised, light settings): 4.2 min on 4 vCPUs (Intel Xeon).", "HSE06 single point (38 atoms, 3×3×3 k-mesh, spin-polarised): 4.3 min on 16 vCPUs (Intel Xeon).", "r²SCAN single point with independent-particle optics, 2 runs (38 atoms, 5×5×5 k-mesh, spin-polarised): 21 s (1 k-point for the optics, 70 empty bands) and 19 min (119 empty bands, k·p interpolation between the k-points) on 16 vCPUs.", "Together these used 7.7 vCPU-hours."]}}